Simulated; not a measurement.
{"formula": "Ca2Bi10O17", "space_group": "P1", "property": "Raman spectrum", "method": {"name": "harmonic modes at Γ, from force constants by displacements in r²SCAN+rVV10, and Born charges and Raman tensors by perturbation theory in r²SCAN, with Placzek's formula for a powder's areas at 532 nm and 300 K, off resonance", "program": "The DFT code, with our own scripts for the modes, their symmetries and their areas", "known_error": "In our tests on 40 insulators, half of 110 measured Raman lines were met within 1.4%, and nine in ten within 7%; the line of largest area was the one that is measured strongest in 8 of 10 crystals (whose spectra we took from memory), and no efficiency was set against a measured one."}, "notes": ["Strongest means of largest area. Widths aren't calculated, and a narrow line may stand taller.", "Only a few kinds of bond are examined in naming a mode's motion, so it may also stretch others.", "The vibrations are calculated without spin–orbit coupling, which can shift them with such heavy atoms.", "Stability away from Γ wasn't calculated.", "The remaining notes are on the crystal's structure and ground state.", "Without spin–orbit coupling, a wide gap in r²SCAN+rVV10 of an oxide of Bi is typically within about 10% of the measured edge of absorption.", "With spin–orbit coupling a gap in r²SCAN+rVV10 is usually too narrow, so it needn't be nearer the real one than the gap without."], "caution": "Some of these results are doubtful; see the notes after them.", "values": {"lines_allowed_by_symmetry": 84, "strongest_line_cm-1": 100, "strongest_line_percent_of_area": 8, "strongest_line_efficiency_1e-9_per_cm_per_sr": 310, "total_efficiency_1e-9_per_cm_per_sr": 3700, "lines": [{"frequency_cm-1": 28, "symmetry": "A", "area_percent_of_strongest": null, "kinetic_energy_and_motion": "Bi 79%, O 18%"}, {"frequency_cm-1": 36, "symmetry": "A", "area_percent_of_strongest": null, "kinetic_energy_and_motion": "Bi 90%"}, {"frequency_cm-1": 40, "symmetry": "A", "area_percent_of_strongest": null, "kinetic_energy_and_motion": "Bi 94%"}, {"frequency_cm-1": 46, "symmetry": "A", "area_percent_of_strongest": null, "kinetic_energy_and_motion": "Bi 89%"}, {"frequency_cm-1": 50, "symmetry": "A", "area_percent_of_strongest": null, "kinetic_energy_and_motion": "Bi 81%, O 17%"}, {"frequency_cm-1": 53, "symmetry": "A", "area_percent_of_strongest": 15, "kinetic_energy_and_motion": "Bi 86%"}, {"frequency_cm-1": 58, "symmetry": "A", "area_percent_of_strongest": 9, "kinetic_energy_and_motion": "Bi 86%"}, {"frequency_cm-1": 64, "symmetry": "A", "area_percent_of_strongest": 21, "kinetic_energy_and_motion": "Bi 85%"}, {"frequency_cm-1": 65, "symmetry": "A", "area_percent_of_strongest": 20, "kinetic_energy_and_motion": "Bi 83%"}, {"frequency_cm-1": 68, "symmetry": "A", "area_percent_of_strongest": 9, "kinetic_energy_and_motion": "Bi 91%"}, {"frequency_cm-1": 73, "symmetry": "A", "area_percent_of_strongest": 2, "kinetic_energy_and_motion": "Bi 88%"}, {"frequency_cm-1": 75, "symmetry": "A", "area_percent_of_strongest": 19, "kinetic_energy_and_motion": "Bi 83%"}, {"frequency_cm-1": 76, "symmetry": "A", "area_percent_of_strongest": 24, "kinetic_energy_and_motion": "Bi 82%, O 16%"}, {"frequency_cm-1": 85, "symmetry": "A", "area_percent_of_strongest": 9, "kinetic_energy_and_motion": "Bi 84%"}, {"frequency_cm-1": 87, "symmetry": "A", "area_percent_of_strongest": 21, "kinetic_energy_and_motion": "Bi 80%"}, {"frequency_cm-1": 89, "symmetry": "A", "area_percent_of_strongest": 22, "kinetic_energy_and_motion": "Bi 82%"}, {"frequency_cm-1": 93, "symmetry": "A", "area_percent_of_strongest": 20, "kinetic_energy_and_motion": "Bi 66%, O 22%"}, {"frequency_cm-1": 95, "symmetry": "A", "area_percent_of_strongest": 10, "kinetic_energy_and_motion": "Bi 75%, O 20%"}, {"frequency_cm-1": 100, "symmetry": "A", "area_percent_of_strongest": 100, "kinetic_energy_and_motion": "Bi 86%"}, {"frequency_cm-1": 107, "symmetry": "A", "area_percent_of_strongest": 26, "kinetic_energy_and_motion": "Bi 72%, O 25%"}, {"frequency_cm-1": 109, "symmetry": "A", "area_percent_of_strongest": 18, "kinetic_energy_and_motion": "Bi 76%, O 22%"}, {"frequency_cm-1": 111, "symmetry": "A", "area_percent_of_strongest": 58, "kinetic_energy_and_motion": "Bi 74%, O 25%"}, {"frequency_cm-1": 122, "symmetry": "A", "area_percent_of_strongest": 14, "kinetic_energy_and_motion": "Bi 68%, O 30%"}, {"frequency_cm-1": 122, "symmetry": "A", "area_percent_of_strongest": 23, "kinetic_energy_and_motion": "Bi 84%"}, {"frequency_cm-1": 127, "symmetry": "A", "area_percent_of_strongest": 28, "kinetic_energy_and_motion": "Bi 49%, O 48%"}, {"frequency_cm-1": 133, "symmetry": "A", "area_percent_of_strongest": 10, "kinetic_energy_and_motion": "Bi 60%, O 36%"}, {"frequency_cm-1": 140, "symmetry": "A", "area_percent_of_strongest": 15, "kinetic_energy_and_motion": "Bi 70%, O 25%"}, {"frequency_cm-1": 144, "symmetry": "A", "area_percent_of_strongest": 8, "kinetic_energy_and_motion": "Bi 69%, O 25%"}, {"frequency_cm-1": 146, "symmetry": "A", "area_percent_of_strongest": 12, "kinetic_energy_and_motion": "O 61%, Bi 33%"}, {"frequency_cm-1": 146, "symmetry": "A", "area_percent_of_strongest": 9, "kinetic_energy_and_motion": "Bi 66%, O 31%"}, {"frequency_cm-1": 156, "symmetry": "A", "area_percent_of_strongest": 91, "kinetic_energy_and_motion": "Bi 61%, O 36%"}, {"frequency_cm-1": 164, "symmetry": "A", "area_percent_of_strongest": 15, "kinetic_energy_and_motion": "Bi 38%, Ca 35%, O 26%"}, {"frequency_cm-1": 172, "symmetry": "A", "area_percent_of_strongest": 7, "kinetic_energy_and_motion": "O 65%, Ca 20%, Bi 15%"}, {"frequency_cm-1": 178, "symmetry": "A", "area_percent_of_strongest": 7, "kinetic_energy_and_motion": "O 74%"}, {"frequency_cm-1": 189, "symmetry": "A", "area_percent_of_strongest": 4, "kinetic_energy_and_motion": "Ca 53%, O 32%"}, {"frequency_cm-1": 192, "symmetry": "A", "area_percent_of_strongest": 7, "kinetic_energy_and_motion": "O 66%, Ca 18%, Bi 16%"}, {"frequency_cm-1": 196, "symmetry": "A", "area_percent_of_strongest": 11, "kinetic_energy_and_motion": "O 74%, Bi 18%"}, {"frequency_cm-1": 201, "symmetry": "A", "area_percent_of_strongest": 10, "kinetic_energy_and_motion": "O 74%, Bi 21%"}, {"frequency_cm-1": 206, "symmetry": "A", "area_percent_of_strongest": 11, "kinetic_energy_and_motion": "O 56%, Ca 29%, Bi 15%"}, {"frequency_cm-1": 214, "symmetry": "A", "area_percent_of_strongest": 9, "kinetic_energy_and_motion": "O 45%, Ca 37%, Bi 18%"}, {"frequency_cm-1": 217, "symmetry": "A", "area_percent_of_strongest": 12, "kinetic_energy_and_motion": "O 76%"}, {"frequency_cm-1": 224, "symmetry": "A", "area_percent_of_strongest": 31, "kinetic_energy_and_motion": "O 71%, Ca 20%"}, {"frequency_cm-1": 234, "symmetry": "A", "area_percent_of_strongest": 10, "kinetic_energy_and_motion": "O 81%"}, {"frequency_cm-1": 234, "symmetry": "A", "area_percent_of_strongest": 10, "kinetic_energy_and_motion": "O 62%, Ca 22%, Bi 17%"}, {"frequency_cm-1": 246, "symmetry": "A", "area_percent_of_strongest": 10, "kinetic_energy_and_motion": "O 87%; stretches Bi–O"}, {"frequency_cm-1": 253, "symmetry": "A", "area_percent_of_strongest": 17, "kinetic_energy_and_motion": "O 75%, Ca 17%"}, {"frequency_cm-1": 262, "symmetry": "A", "area_percent_of_strongest": 11, "kinetic_energy_and_motion": "O 83%"}, {"frequency_cm-1": 271, "symmetry": "A", "area_percent_of_strongest": 12, "kinetic_energy_and_motion": "O 76%, Ca 18%"}, {"frequency_cm-1": 277, "symmetry": "A", "area_percent_of_strongest": 4, "kinetic_energy_and_motion": "O 84%"}, {"frequency_cm-1": 280, "symmetry": "A", "area_percent_of_strongest": 7, "kinetic_energy_and_motion": "O 57%, Ca 33%"}, {"frequency_cm-1": 290, "symmetry": "A", "area_percent_of_strongest": 16, "kinetic_energy_and_motion": "O 66%, Ca 28%"}, {"frequency_cm-1": 296, "symmetry": "A", "area_percent_of_strongest": 7, "kinetic_energy_and_motion": "O 75%, Ca 18%"}, {"frequency_cm-1": 309, "symmetry": "A", "area_percent_of_strongest": 9, "kinetic_energy_and_motion": "O 89%"}, {"frequency_cm-1": 320, "symmetry": "A", "area_percent_of_strongest": 13, "kinetic_energy_and_motion": "O 96%; stretches Bi–O"}, {"frequency_cm-1": 330, "symmetry": "A", "area_percent_of_strongest": 7, "kinetic_energy_and_motion": "O 85%"}, {"frequency_cm-1": 341, "symmetry": "A", "area_percent_of_strongest": 5, "kinetic_energy_and_motion": "O 92%"}, {"frequency_cm-1": 343, "symmetry": "A", "area_percent_of_strongest": 4, "kinetic_energy_and_motion": "O 94%; stretches Bi–O"}, {"frequency_cm-1": 351, "symmetry": "A", "area_percent_of_strongest": 6, "kinetic_energy_and_motion": "O 96%; stretches Bi–O"}, {"frequency_cm-1": 364, "symmetry": "A", "area_percent_of_strongest": 5, "kinetic_energy_and_motion": "O 96%; stretches Bi–O"}, {"frequency_cm-1": 369, "symmetry": "A", "area_percent_of_strongest": 4, "kinetic_energy_and_motion": "O 95%; stretches Bi–O"}, {"frequency_cm-1": 382, "symmetry": "A", "area_percent_of_strongest": 7, "kinetic_energy_and_motion": "O 90%; stretches Bi–O"}, {"frequency_cm-1": 387, "symmetry": "A", "area_percent_of_strongest": 10, "kinetic_energy_and_motion": "O 93%"}, {"frequency_cm-1": 398, "symmetry": "A", "area_percent_of_strongest": 33, "kinetic_energy_and_motion": "O 97%; stretches Bi–O"}, {"frequency_cm-1": 414, "symmetry": "A", "area_percent_of_strongest": 2, "kinetic_energy_and_motion": "O 96%; stretches Bi–O"}, {"frequency_cm-1": 426, "symmetry": "A", "area_percent_of_strongest": 6, "kinetic_energy_and_motion": "O 98%; stretches Bi–O"}, {"frequency_cm-1": 439, "symmetry": "A", "area_percent_of_strongest": 6, "kinetic_energy_and_motion": "O 96%; stretches Bi–O"}, {"frequency_cm-1": 443, "symmetry": "A", "area_percent_of_strongest": 3, "kinetic_energy_and_motion": "O 97%; stretches Bi–O"}, {"frequency_cm-1": 457, "symmetry": "A", "area_percent_of_strongest": 12, "kinetic_energy_and_motion": "O 95%; stretches Bi–O"}, {"frequency_cm-1": 463, "symmetry": "A", "area_percent_of_strongest": 5, "kinetic_energy_and_motion": "O 97%; stretches Bi–O"}, {"frequency_cm-1": 488, "symmetry": "A", "area_percent_of_strongest": 5, "kinetic_energy_and_motion": "O 96%; stretches Bi–O"}, {"frequency_cm-1": 494, "symmetry": "A", "area_percent_of_strongest": 6, "kinetic_energy_and_motion": "O 96%; stretches Bi–O"}, {"frequency_cm-1": 500, "symmetry": "A", "area_percent_of_strongest": 31, "kinetic_energy_and_motion": "O 97%; stretches Bi–O"}, {"frequency_cm-1": 511, "symmetry": "A", "area_percent_of_strongest": 8, "kinetic_energy_and_motion": "O 96%; stretches Bi–O"}, {"frequency_cm-1": 519, "symmetry": "A", "area_percent_of_strongest": 8, "kinetic_energy_and_motion": "O 96%; stretches Bi–O"}, {"frequency_cm-1": 537, "symmetry": "A", "area_percent_of_strongest": 3, "kinetic_energy_and_motion": "O 96%; stretches Bi–O"}, {"frequency_cm-1": 553, "symmetry": "A", "area_percent_of_strongest": 11, "kinetic_energy_and_motion": "O 96%; stretches Bi–O"}, {"frequency_cm-1": 562, "symmetry": "A", "area_percent_of_strongest": 4, "kinetic_energy_and_motion": "O 97%; stretches Bi–O"}, {"frequency_cm-1": 586, "symmetry": "A", "area_percent_of_strongest": 4, "kinetic_energy_and_motion": "O 96%; stretches Bi–O"}, {"frequency_cm-1": 600, "symmetry": "A", "area_percent_of_strongest": 7, "kinetic_energy_and_motion": "O 97%; stretches Bi–O"}, {"frequency_cm-1": 608, "symmetry": "A", "area_percent_of_strongest": 10, "kinetic_energy_and_motion": "O 95%; stretches Bi–O"}, {"frequency_cm-1": 611, "symmetry": "A", "area_percent_of_strongest": 7, "kinetic_energy_and_motion": "O 96%; stretches Bi–O"}, {"frequency_cm-1": 627, "symmetry": "A", "area_percent_of_strongest": 21, "kinetic_energy_and_motion": "O 96%; stretches Bi–O"}, {"frequency_cm-1": 640, "symmetry": "A", "area_percent_of_strongest": 35, "kinetic_energy_and_motion": "O 97%; stretches Bi–O"}, {"frequency_cm-1": 673, "symmetry": "A", "area_percent_of_strongest": 57, "kinetic_energy_and_motion": "O 95%; stretches Bi–O"}], "optical_modes_by_where_symmetry_allows_them": {"Raman and infrared": "84A"}, "mean_electronic_permittivity": 5.4}, "structure": {"cell": {"a": 7.365, "b": 7.161, "c": 9.818, "alpha": 94.36, "beta": 103.15, "gamma": 104.34}, "sites": [["Ca", "1a", 0, 0, 0], ["Ca", "1a", 0.6227, 0.5106, 0.9799], ["Bi", "1a", 0.2355, 0.1349, 0.6963], ["Bi", "1a", 0.2123, 0.6278, 0.6357], ["Bi", "1a", 0.3117, 0.895, 0.3042], ["Bi", "1a", 0.4164, 0.4034, 0.3036], ["Bi", "1a", 0.5182, 1.0058, 1.0177], ["Bi", "1a", 0.6837, 0.1564, 0.6322], ["Bi", "1a", 0.7681, 0.6712, 0.6896], ["Bi", "1a", 0.8203, 0.8345, 0.3311], ["Bi", "1a", 0.9201, 0.3176, 0.2816], ["Bi", "1a", 1.1359, 0.518, 0.9833], ["O", "1a", 0.0316, 0.8154, 0.6373], ["O", "1a", 0.1451, 0.1606, 0.2268], ["O", "1a", 0.1579, 0.5546, 0.2726], ["O", "1a", 0.2424, 0.8179, 0.0822], ["O", "1a", 0.409, 0.4861, 0.1106], ["O", "1a", 0.2692, 0.1425, 0.9085], ["O", "1a", 0.3324, 0.6226, 0.8504], ["O", "1a", 0.3972, 0.9358, 0.6552], ["O", "1a", 0.5492, 0.3247, 0.7452], ["O", "1a", 0.5547, 0.7815, 0.3839], ["O", "1a", 0.5287, 0.1204, 0.2334], ["O", "1a", 0.7673, 0.5376, 0.3114], ["O", "1a", 0.7396, 0.8422, 0.1142], ["O", "1a", 0.7878, 0.2764, 0.0649], ["O", "1a", 0.8258, 0.0154, 0.7759], ["O", "1a", 0.8816, 0.6788, 0.9007], ["O", "1a", 0.9264, 0.4404, 0.6709]], "relaxed_in": "r²SCAN+rVV10", "starting_structure": "a calculated one from the Alexandria database"}, "ground_state": {"method": "r²SCAN+rVV10", "program": "dft", "energy_above_hull_meV_per_atom": 38, "magnetic_order": "none"}, "notes_on_the_results": {"notes": ["Its lines under 50 cm⁻¹ aren't counted among the strongest, in the shares or in the efficiencies. They lie close to the laser's own line, and their areas go nearly as the inverse square of an unsure frequency. As calculated, and in percent of the strongest line above 50 cm⁻¹, those areas are 21 at 28, 14 at 36, 14 at 40, 24 at 46 and 12 at 50 cm⁻¹.", "The line at 156 cm⁻¹ is 91% as strong as the strongest, so a small error could make them change places.", "In the vibration at 100 cm⁻¹, with the largest move of an atom taken as 0.1 Å, the first-order changes of length include −0.04 to +0.05 Å for Bi–O (2.02 to 2.39 Å long, and changing most at 2.37) and −0.03 to 0.00 Å for Ca–O (2.23 to 2.57 Å long, and changing most at 2.40).", "For the three strongest lines above 50 cm⁻¹, the sites with at least 15% of the kinetic energy are: Bi4 (21%) and Bi2 (21%) in the A line at 100 cm⁻¹; none in the A line at 156 cm⁻¹; none in the A line at 111 cm⁻¹. An element's sites are numbered in the structure's order.", "With a least direct gap of only 2.85 eV in r²SCAN+rVV10, the Raman strengths are rough, and in our test a gap of 1.2 eV gave ZnO the wrong strongest line. They grow fast as a gap narrows, so any error in the gap shows in them, and a laser of 2.33 eV that is near the real gap, or above it, gives other strengths, by resonance.", "Polar modes are given at their transverse frequencies, with only the Raman area that is scattered within about 15 cm⁻¹ of those. Their longitudinal and oblique waves scatter at other frequencies, up to 682 cm⁻¹, and are left out of the lines, the total and the shares.", "The remaining notes are on the crystal's structure and ground state.", "The crystal's relaxation moved far from the starting structure.", "The ground state's band edges weren't searched for again with spin–orbit coupling, so its gap with that may be too wide."]}, "run_times": {"this_property": ["r²SCAN+rVV10 finite-difference Γ-point phonons with their ground state (29 atoms, 36 k-points): 22 min on 16 vCPUs (AMD EPYC).", "r²SCAN DFPT permittivity and Born charges with their ground state (29 atoms, 36 k-points, further k-points of its own for the field's response): 63 s on 16 vCPUs (AMD EPYC).", "r²SCAN DFPT Raman tensors and χ⁽²⁾ with their ground state (29 atoms, 36 k-points, further k-points of its own for the field's response): 36 min on 16 vCPUs (AMD EPYC 7R32).", "Together these used 16 vCPU-hours."]}}